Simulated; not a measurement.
{"formula": "C10H14CoN4O8", "space_group": "P-1", "property": "magnetic ordering temperature, exchange couplings and magnons", "method": {"name": "r²SCAN+rVV10 fit to collinear orders' energies, with a classical Monte Carlo", "program": "The DFT code and UppASD 6.0.2", "known_error": "On insulators in our tests, it came within a quarter of the measured ordering temperature for 8 of 17, and was mostly too high."}, "notes": ["These values belong to the calculated collinear order, which may well not be the real one, and another order would have others.", "The couplings are from the energies of collinear orders, with the relaxed crystal held. 14 runs were made, in cells of up to 74 atoms. The k-meshes have 16 to 27 points.", "The model leaves out anisotropy, which can hold a collinear order against a small gain.", "The Curie–Weiss temperature is much rougher than an ordering temperature, and can have the wrong sign where couplings compete.", "A coupling's neighbours are the number of such pairs that an atom of its first site has, on average.", "With the same couplings, quantum spins S would have mean-field and Curie–Weiss temperatures (S + 1)/S times as large as these classical ones.", "The remaining notes are on the crystal's structure and ground state.", "Without a U, the gap in r²SCAN+rVV10 of a compound with moments on an open d shell can be several times too narrow.", "r²SCAN+rVV10 can choose the wrong magnetic order, or give one to a crystal that really has none."], "caution": "Some of these results are doubtful; see the notes after them.", "values": {"curie_temperature_K": null, "mean_field_temperature_K": null, "curie_weiss_temperature_K": -0.98, "model_keeps_the_order": false, "magnon_bandwidth_meV": null, "mean_spins_with_what_they_induce_μB": {"Co": 3.0}, "chief_couplings": [{"pair": "Co–Co", "distance_Å": 5.38, "neighbours": 2, "J_meV": -0.02}, {"pair": "Co–Co", "distance_Å": 6.98, "neighbours": 2, "J_meV": -0.02}, {"pair": "Co–Co", "distance_Å": 7.34, "neighbours": 2, "J_meV": -0.08}]}, "structure": {"cell": {"a": 5.379, "b": 6.984, "c": 9.379, "alpha": 82.47, "beta": 89.75, "gamma": 71.52}, "sites": [["Co", "1a", 0, 0, 0], ["C", "2i", 0.1277, 0.179, 0.7296], ["C", "2i", 0.1488, 0.6904, 0.2476], ["C", "2i", 0.2858, 0.517, 0.3391], ["C", "2i", 0.4619, 0.5862, 0.6982], ["C", "2i", 0.4977, 0.3496, 0.8959], ["O", "2i", 0.1051, 0.2084, 0.1123], ["O", "2i", 0.2322, 0.2183, 0.6146], ["O", "2i", 0.2348, 0.0397, 0.831], ["O", "2i", 0.2463, 0.0115, 0.3797], ["N", "2i", 0.2561, 0.7551, 0.1291], ["N", "2i", 0.3533, 0.5186, 0.8145], ["H", "2i", 0.0562, 0.6816, 0.8683], ["H", "2i", 0.1745, 0.1393, 0.2099], ["H", "2i", 0.2001, 0.4633, 0.4344], ["H", "2i", 0.2226, 0.089, 0.4607], ["H", "2i", 0.3425, 0.7262, 0.6341], ["H", "2i", 0.4343, 0.9335, 0.3814], ["H", "2i", 0.409, 0.2923, 0.9892]], "relaxed_in": "r²SCAN+rVV10", "starting_structure": "a measured one from the Crystallography Open Database"}, "ground_state": {"method": "r²SCAN+rVV10", "program": "dft", "energy_above_hull_meV_per_atom": 157, "magnetic_order": "ferromagnetic", "kind_of_order_is_decided_in_this_method": false}, "notes_on_the_results": {"notes": ["They are fitted to E = −Σ J e·e over pairs of unit vectors, so a positive J favours parallel spins. There are 4 couplings, out to 9.4 Å, which take in those of longer bonds. Of the couplings, 1 is too small to tell from none, and taken as none. The fit misses the energies by 0.01 meV per spin, where those energies span 0.23 meV per spin. One of the orders lies 0.21 meV per spin below the calculated order.", "All of one atom's couplings add up to: Co −0.25 meV.", "Cooled in UppASD, the model ends in a spiral or canted state, 0.21 meV per spin below this order. In that state the Co–Co pairs at 5.38 Å that are parallel in this order have a mean cosine of −0.90, and the Co–Co pairs at 7.34 Å that are parallel in this order have a mean cosine of −0.99.", "In a classical Monte Carlo (UppASD) the cooled state orders at 0.08 K, against 0.67 K in mean field. Since that state isn't the collinear order that was calculated, neither of its temperatures is given as a value. In two directions or three the order has next to no stiffness against a slow twist, since its couplings are weak there, or cancel. The Monte Carlo's figure then rests on what little holds the order together, and on the shape of the sample that was simulated, so it isn't given as a value. Whether and where the real crystal orders would also depend on quantum fluctuations and on the anisotropy, which is left out.", "The remaining notes are on the crystal's structure and ground state.", "Its volume ends 6% smaller than in the measured structure from which it began. The calculation leaves out thermal and zero-point expansion.", "The magnetic order is undecided, since the lowest states are too close to rank with confidence."]}, "run_times": {"this_property": ["r²SCAN+rVV10 single point, 14 runs (74 atoms, spin-polarised): from 10 s to 60 s (both of those: 18 k-points) on 16 vCPUs, summing to 8.1 min.", "UppASD, classical Heisenberg Monte Carlo temperature scan with the model's ground state (1 spin and 3 couplings per cell, supercells of some thousands of spins): 1.7 min on 16 vCPUs (Intel Xeon).", "Together these used 2.6 vCPU-hours."]}}